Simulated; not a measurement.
{"formula": "V6AuAs", "space_group": "Pm-3", "property": "orbital make-up of the electronic states", "method": {"name": "r²SCAN, with Löwdin's projections of the states", "program": "our DFT code", "known_error": "In our tests on 61 crystals, our DFT code and VASP agreed within 0.05 eV on a centre and 1 point on a share nine times in ten, but another choice of orbitals often changes a share by 10 to 60% of itself, and typically moves a centre by 0.1 eV, or by 0.3 for an early metal's d and 0.7 for a metal's p."}, "notes": ["Our DFT code projects the states on free atoms' orbitals, made orthogonal by Löwdin's method, and our own script averages over energy, so counts and shares are approximate.", "A shell's centre is the mean energy of the middle 80% of its filled states, over all its element's atoms, and its marks are the means around their 10% and 90% points. Its count includes its share of the bonds, so a formally empty shell has one too.", "Energies are from the Fermi level, and states are counted down to −12 eV, or −17 for V 3d, As 4s and As 4p. A shell may have gaps between its marks, so its centre is a mean and needn't be a level. Weight in a distant band can pull a mark far out, and the centre too.", "Densities of states are of both spins, and are converged to about 5%, except beside narrow peaks and in dips. Those at the Fermi level are averaged over about 0.1 eV, so beside a steep edge they take in its tail.", "The rest of the states lies in shells that aren't named, such as most elements' outer s, or in no orbital, as between the atoms. Most metals' empty p shells aren't projected on, so their neighbours' counts and shares take in part of that weight.", "These states are calculated without spin–orbit coupling, which would split Au 5d.", "The remaining notes are on the crystal's structure and ground state.", "r²SCAN can give a metal moments that are too large, or that the real one lacks, and can choose the wrong order."], "caution": "The crystal's structure or ground state is in some doubt; see the notes after the results.", "structure": {"cell": {"a": 4.834}, "sites": [["V", "6f", 0.2548, 0, 0.5], ["Au", "1a", 0, 0, 0], ["As", "1b", 0.5, 0.5, 0.5]], "relaxed_in": "r²SCAN", "starting_structure": "a calculated one from the Open Quantum Materials Database"}, "values": {"filled_shells": {"V 3d": {"electrons_per_atom": 4.0, "centre_eV": -1.59, "lower_mark_eV": -4.4, "upper_mark_eV": -0.4}, "Au 5d": {"electrons_per_atom": 9.4, "centre_eV": -5.96, "lower_mark_eV": -6.3, "upper_mark_eV": -4.5}, "As 4s": {"electrons_per_atom": 1.6, "centre_eV": -12.56, "lower_mark_eV": -12.8, "upper_mark_eV": -9.4}, "As 4p": {"electrons_per_atom": 3.9, "centre_eV": -4.83, "lower_mark_eV": -6.3, "upper_mark_eV": -2.4}}, "states_at_the_fermi_level_per_eV_per_atom": 0.52, "mean_states_per_eV_per_atom_in_ranges_from_the_fermi_level": {"−1.5 to 0 eV": 1.16, "−0.3 to 0 eV": 0.93, "0 to 0.3 eV": 0.77, "0 to 1.5 eV": 0.79}, "shares_at_the_fermi_level_percent": {"V 3d": 86, "Au 5d": 2, "As 4p": 1, "the rest": 10}, "states_at_the_fermi_level_per_eV_per_atom_of_its_element": {"V 3d": 0.6, "Au 5d": 0.077, "As 4s": 0.007, "As 4p": 0.058}}, "ground_state": {"method": "r²SCAN", "program": "our DFT code", "energy_above_hull_meV_per_atom": 37, "magnetic_order": "antiferromagnetic"}, "notes_on_the_results": {"notes": ["Within 1.5 eV of the Fermi level the density of states, per eV and atom and averaged over about 0.1 eV, is highest (1.74) at −1.40 eV. It stays above half of that from −2.12 to −0.88 eV, which reaches beyond those 1.5 eV. Within 1.5 eV of the Fermi level it is lowest (0.25) at +0.40 eV.", "The remaining notes are on the crystal's structure and ground state.", "In its magnetic order, a distortion strains the crystal by up to 0.7% and shifts atoms by up to 0.05 Å, which is averaged out in the structure that is given."]}, "run_times": {"this_property": ["Our DFT code, r²SCAN single point with density of states (8 atoms, 8×8×8 k-mesh, 14×14×14 k-mesh for the density of states, spin-polarised): 98 s on 16 vCPUs (AMD EPYC)."]}}